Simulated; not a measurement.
{"material": "amorphous Zr₅₄Ba₄₆ oxide", "family": "amorphous high-κ oxides", "design": {"base": "Zr", "second": "Ba", "second_percent": 46, "third": null, "third_percent": 0, "fourth": null, "fourth_percent": 0, "nitrogen": 0}, "nominal_atomic_percent": {"Ba": 18.11, "O": 60.63, "Zr": 21.26}, "method": "The learned potential PET-MAD-S 1.6 cooled 6 melts of about 99 atoms (starting temperature 4100 to 4400 K) at 90 to 98 K/ps, with its pressure corrected to DFT's, to 45% of their starting temperature, and then to 300 K in a few ps. r²SCAN+rVV10 then relaxed each glass's atoms and volume at 0 K. Springs kept the hot anions from pairing. So fast a quench leaves more disorder than a real glass has, and the composition may really crystallise or unmix. VASP then calculated the cells in r²SCAN+rVV10 at one k-point, without spin. A cell counts as relaxed if no force is over 0.15 eV/Å. A learned potential proposes how the ions follow a strain or a field, and directions in which it slides are pinned. That can leave one cell's modulus a fifth too high. The moduli are Voigt's averages, an upper bound. Neighbours are counted within 1.32 times the cation's usual distance to its three nearest anions, and their means are over the cations. The mean bond length averages each kind of bond's median. The formation energy is from the elements' crystals and molecules, whose runs had their own cutoff and k-meshes, with no correction. The electrons' responses are plain r²SCAN's. The spectrum is of independent electrons on a finer mesh, with the empty bands raised by HSE06's shift. Tauc's line is fitted where α is 30,000 to 200,000 per cm, and no gap is given where it ends well below the cells' lowest transitions. The index is at 633 nm, from ε∞ in a finite field, with that spectrum's dispersion.", "check_against_measurements": {"summary": "Against measurements on dense films and bulk glasses of oxides and oxynitrides, this method's mean error, and its root-mean-square error in a change, were: density 1% low and 5% (45 cases); Young's modulus 18% low and 21% (29 cases); index 1% high and 3% (34 cases); dielectric constant κ 3% low and 37% (76 cases); Tauc gap 13% low and 23% (31 cases, and 1 with no value). Over amorphous materials of all sorts, they were 1% high and 2% for 50 bond lengths, and 1% high and 13% for 53 coordination numbers. No formation energy or thermal conductivity was compared.", "properties": {"density": {"bar": "met", "least_change_taken_as_resolved": "12%"}, "Young's modulus": {"bar": "missed, with an error in a change of 21% (23% among films), against a bar of 11% and 64% for predicting no change", "least_change_taken_as_resolved": "26%"}, "refractive index": {"bar": "missed, with an error in a change of 4.1% among films, against a bar of 3.5% and 19% for predicting no change", "least_change_taken_as_resolved": "7%"}, "dielectric constant κ": {"bar": "missed, with an error in a change of 37% (45% among films), against a bar of 15% and 90% for predicting no change", "least_change_taken_as_resolved": "57%"}, "Tauc gap": {"bar": "missed, with an error in a change of 23%, against a bar of 9% and 39% for predicting no change", "least_change_taken_as_resolved": "26%"}, "mean bond length": {"bar": "missed, with an error in a change of 2.7% among films, against a bar of 2% and 22% for predicting no change", "least_change_taken_as_resolved": "4%"}, "mean coordination number": {"bar": "missed, with an error in a change of 13% (15% among films), against a bar of 10% and 69% for predicting no change", "least_change_taken_as_resolved": "17%"}}}, "known_limit": "In the comparison with measurements, five of nine films with much La or Zr had a calculated κ of 1.6 to 1.8 times the measured one, though two of LaLuO₃ had a third too little. So a rise in κ that comes from adding either may not be real.", "density_g_per_cm3": {"mean": 5.345, "standard_error": 0.028, "cells": 6}, "youngs_modulus_gpa": {"mean": 70.873, "standard_error": 3.022, "cells": 6}, "refractive_index": {"mean": 1.982, "standard_error": 0.008, "cells": 4}, "static_dielectric_constant": {"mean": 18.035, "standard_error": 0.435, "cells": 4}, "tauc_gap_ev": {"mean": 5.168, "standard_error": 0.046, "cells": 4}, "mean_coordination": {"mean": 6.419, "standard_error": 0.08, "cells": 6}, "mean_bond_length_angstrom": {"mean": 2.437, "standard_error": 0.006, "cells": 6}, "formation_energy_ev_per_atom": {"mean": -3.462, "standard_error": 0.004, "cells": 6}, "reuss_lower_bound_on_youngs_modulus_gpa": 57.623, "neighbours": {"Ba": {"O": {"number": 7.074, "median_distance_angstrom": 2.756}}, "O": {"Ba": {"number": 2.122, "median_distance_angstrom": 2.756}, "Zr": {"number": 2.05, "median_distance_angstrom": 2.106}}, "Zr": {"O": {"number": 5.857, "median_distance_angstrom": 2.106}}}, "spectrum": {"note": "Near and below the gap it includes the defect states that so fast a quench leaves.", "photon_energy_ev": [4.2, 4.7, 5.2, 5.7, 6.2, 6.7, 7.2, 7.7, 8.2], "epsilon_2": [0.0, 0.002, 0.058, 0.454, 1.613, 3.089, 4.289, 4.794, 4.859]}, "notes_on_the_results": {"remarks": ["HSE06's highest filled and lowest empty levels at Γ, which may be a defect's, lie 4.73, 4.62, 4.75, 5.09 eV apart in the cells. It puts the six levels on each side of the gap 1.05 eV further apart, on average, than r²SCAN does.", "Tauc's line is fitted to the cells' mean r²SCAN spectrum of independent electrons, raised by that much, where α is 30,000 to 200,000 cm⁻¹. α first reaches 10,000 cm⁻¹ at 5.30 eV and 100,000 cm⁻¹ at 5.95 eV.", "The cells' own indices are 1.977, 1.991, 1.960, 1.998, and those cells' mean density is 5.334 g/cm³."]}, "run_times": ["melt and quench on the learned potential PET-MAD-S 1.6 (with VASP's single points, to correct its pressure), 6 runs (99 atoms): 7,254 to 11,470 s each on 4 vCPUs (AMD EPYC).", "r²SCAN+rVV10 relaxation in VASP, 6 runs (99 atoms): 393 to 2,442 s each on 16 vCPUs (AMD EPYC, Intel Xeon).", "r²SCAN response to a field in VASP, 4 runs (99 atoms): 1,418 to 8,792 s each on 16 vCPUs (AMD EPYC, Intel Xeon).", "r²SCAN+rVV10 force constants in VASP, 4 runs (99 atoms): 804 to 1,635 s each on 16 vCPUs (AMD EPYC, Intel Xeon).", "r²SCAN+rVV10 elastic constants in VASP, 6 runs (99 atoms): 1,224 to 1,883 s each on 16 vCPUs (AMD EPYC, Intel Xeon).", "HSE06 levels in VASP, 4 runs (99 atoms): 364 to 576 s each on 16 vCPUs (AMD EPYC, Intel Xeon).", "r²SCAN optical spectrum in VASP, 4 runs (99 atoms): 849 to 2,268 s each on 16 vCPUs (AMD EPYC, Intel Xeon)."]}